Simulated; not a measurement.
{"series": "Wet etching by NH₂OH, by its O, with 3 further water molecules: Si–N(SiH₃)₂, with NH₂ or OH on the centre", "what_changes": "the number of OH groups on the centre", "about": "These values are gathered from the members' own records, and the series may have further members that aren't given here. A pair of members is compared in the methods that have both. The methods disagree on it if two put it in opposite orders, each by more than any stated margin, and it's otherwise too close to tell if one is within that margin. Signs are counted likewise. A percentage is null where the mean size is within the margin. Agreement between methods doesn't show that they're right.", "quantities": [{"quantity": "the free-energy barrier at 25 °C, in kJ/mol, as the largest rise from the separate reactants, their complex or an intermediate", "methods_and_checks": ["Each cluster is a free molecule, whose name gives the bond that breaks after a dash, or as atoms 1 and 2 of its SMILES, and one step's rate isn't a film's etch rate. The functionals' values are def2-TZVPD single points by PySCF 2.15.1, in SMD water unless another continuum is named, on B3LYP-D4's structures, which a learned potential proposed, and with B3LYP-D4's vibrations. Any CCSD(T) is Psi4 1.11's DLPNO, with MP2's correction to the basis limit and ωB97M-V's solvation. The separate reactants are the cluster alone, and the etchant with its waters, each at 1 mol/L but for water, which is pure. Every method's barrier is along the path whose top is the lowest found by ωB97M-V, though it may start from a minimum beside that path, and every method's highest free energy is on that same path, which needn't be the lowest by the other methods. These calculations missed their check against measurements. ωB97M-V's barriers are 13 kJ/mol (17%) off on average for molecules in water, and order 49 of 53 clearly different pairs rightly, but its differences are about as far off as the measured ones are large. Against films' etch rates it's 27 kJ/mol (30%) off for Si, Ge and their compounds, and 44 (54%) too low for metals' oxides. It orders only 24 of 35 clear pairs of films rightly, and wrongly makes nitride faster than silica in dilute HF, and Ge slower than Si in H₂O₂."], "members": [{"member": "Si(NH₂)₃–N(SiH₃)₂", "note": "Associative. Its record lists a doubt.", "ωB97M-V": 71.5, "PBE0-D3(BJ)": 66.4, "r²SCAN-D4": 60.5, "LC-ωPBE-D3(BJ)": 73.9, "ωB97M-V in C-PCM": 85.5}, {"member": "Si(OH)₃–N(SiH₃)₂", "note": "Associative.", "ωB97M-V": 83.1, "PBE0-D3(BJ)": 76.4, "r²SCAN-D4": 69.1, "LC-ωPBE-D3(BJ)": 79.5, "ωB97M-V in C-PCM": 85.3}], "agreement": {"margin": 4.0, "all methods": {"on_each_member's_sign": {"agree": 2, "disagree": 0}, "on_each_pair's_order": {"agree": 0, "disagree": 0, "too_close_to_tell": 1}}, "PBE0-D3(BJ) against ωB97M-V": {"on_each_member's_sign": {"agree": 2, "disagree": 0}, "on_each_pair's_order": {"agree": 1, "disagree": 0}, "mean_difference": -5.9, "mean_absolute_difference_as_percent_of_the_mean_size": 7.6, "mean_absolute_difference_in_changes_between_members_as_percent_of_their_mean_size": 13.8}, "r²SCAN-D4 against ωB97M-V": {"on_each_member's_sign": {"agree": 2, "disagree": 0}, "on_each_pair's_order": {"agree": 1, "disagree": 0}, "mean_difference": -12.5, "mean_absolute_difference_as_percent_of_the_mean_size": 16.2, "mean_absolute_difference_in_changes_between_members_as_percent_of_their_mean_size": 25.9}, "LC-ωPBE-D3(BJ) against ωB97M-V": {"on_each_member's_sign": {"agree": 2, "disagree": 0}, "on_each_pair's_order": {"agree": 1, "disagree": 0}, "mean_difference": -0.6, "mean_absolute_difference_as_percent_of_the_mean_size": 3.9, "mean_absolute_difference_in_changes_between_members_as_percent_of_their_mean_size": 51.7}, "ωB97M-V in C-PCM against ωB97M-V": {"on_each_member's_sign": {"agree": 2, "disagree": 0}, "on_each_pair's_order": {"agree": 0, "disagree": 0, "too_close_to_tell": 1}, "mean_difference": 8.1, "mean_absolute_difference_as_percent_of_the_mean_size": 10.5, "mean_absolute_difference_in_changes_between_members_as_percent_of_their_mean_size": 101.7}}}, {"quantity": "the path's highest free energy above the separate reactants at 25 °C, in kJ/mol", "methods_and_checks": ["Each cluster is a free molecule, whose name gives the bond that breaks after a dash, or as atoms 1 and 2 of its SMILES, and one step's rate isn't a film's etch rate. The functionals' values are def2-TZVPD single points by PySCF 2.15.1, in SMD water unless another continuum is named, on B3LYP-D4's structures, which a learned potential proposed, and with B3LYP-D4's vibrations. Any CCSD(T) is Psi4 1.11's DLPNO, with MP2's correction to the basis limit and ωB97M-V's solvation. The separate reactants are the cluster alone, and the etchant with its waters, each at 1 mol/L but for water, which is pure. Every method's barrier is along the path whose top is the lowest found by ωB97M-V, though it may start from a minimum beside that path, and every method's highest free energy is on that same path, which needn't be the lowest by the other methods. These calculations missed their check against measurements. ωB97M-V's barriers are 13 kJ/mol (17%) off on average for molecules in water, and order 49 of 53 clearly different pairs rightly, but its differences are about as far off as the measured ones are large. Against films' etch rates it's 27 kJ/mol (30%) off for Si, Ge and their compounds, and 44 (54%) too low for metals' oxides. It orders only 24 of 35 clear pairs of films rightly, and wrongly makes nitride faster than silica in dilute HF, and Ge slower than Si in H₂O₂."], "members": [{"member": "Si(NH₂)₃–N(SiH₃)₂", "ωB97M-V": 71.5, "PBE0-D3(BJ)": 66.4, "r²SCAN-D4": 59.2, "LC-ωPBE-D3(BJ)": 68.6, "ωB97M-V in C-PCM": 85.5}, {"member": "Si(OH)₃–N(SiH₃)₂", "ωB97M-V": 83.1, "PBE0-D3(BJ)": 76.4, "r²SCAN-D4": 69.1, "LC-ωPBE-D3(BJ)": 79.5, "ωB97M-V in C-PCM": 85.3}], "agreement": {"margin": 4.0, "all methods": {"on_each_member's_sign": {"agree": 2, "disagree": 0}, "on_each_pair's_order": {"agree": 0, "disagree": 0, "too_close_to_tell": 1}}, "PBE0-D3(BJ) against ωB97M-V": {"on_each_member's_sign": {"agree": 2, "disagree": 0}, "on_each_pair's_order": {"agree": 1, "disagree": 0}, "mean_difference": -5.9, "mean_absolute_difference_as_percent_of_the_mean_size": 7.6, "mean_absolute_difference_in_changes_between_members_as_percent_of_their_mean_size": 13.8}, "r²SCAN-D4 against ωB97M-V": {"on_each_member's_sign": {"agree": 2, "disagree": 0}, "on_each_pair's_order": {"agree": 1, "disagree": 0}, "mean_difference": -13.1, "mean_absolute_difference_as_percent_of_the_mean_size": 17.0, "mean_absolute_difference_in_changes_between_members_as_percent_of_their_mean_size": 14.7}, "LC-ωPBE-D3(BJ) against ωB97M-V": {"on_each_member's_sign": {"agree": 2, "disagree": 0}, "on_each_pair's_order": {"agree": 1, "disagree": 0}, "mean_difference": -3.25, "mean_absolute_difference_as_percent_of_the_mean_size": 4.2, "mean_absolute_difference_in_changes_between_members_as_percent_of_their_mean_size": 6.0}, "ωB97M-V in C-PCM against ωB97M-V": {"on_each_member's_sign": {"agree": 2, "disagree": 0}, "on_each_pair's_order": {"agree": 0, "disagree": 0, "too_close_to_tell": 1}, "mean_difference": 8.1, "mean_absolute_difference_as_percent_of_the_mean_size": 10.5, "mean_absolute_difference_in_changes_between_members_as_percent_of_their_mean_size": 101.7}}}, {"quantity": "the free energy of the whole reaction with the neutral reagent, between separate molecules with no explicit water at 25 °C, in kJ/mol", "methods_and_checks": ["Each cluster is a free molecule, whose name gives the bond that breaks after a dash, or as atoms 1 and 2 of its SMILES, and one step's rate isn't a film's etch rate. The functionals' values are def2-TZVPD single points by PySCF 2.15.1, in SMD water unless another continuum is named, on B3LYP-D4's structures, which a learned potential proposed, and with B3LYP-D4's vibrations. Any CCSD(T) is Psi4 1.11's DLPNO, with MP2's correction to the basis limit and ωB97M-V's solvation. The separate reactants are the cluster alone, and the etchant with its waters, each at 1 mol/L but for water, which is pure.", "Against eight measured equilibria, ωB97M-V's net reactions are 28 kJ/mol (109%) too favourable for the four in which HF replaces a borate's OH, and 6 (47%) off on average for the rest."], "members": [{"member": "Si(NH₂)₃–N(SiH₃)₂", "ωB97M-V": -27.6, "PBE0-D3(BJ)": -22.2, "r²SCAN-D4": -30.2, "LC-ωPBE-D3(BJ)": -20.0, "CCSD(T)": -27.6, "ωB97M-V in C-PCM": -28.0}, {"member": "Si(OH)₃–N(SiH₃)₂", "ωB97M-V": -25.7, "PBE0-D3(BJ)": -21.7, "r²SCAN-D4": -29.2, "LC-ωPBE-D3(BJ)": -18.5, "CCSD(T)": -26.5, "ωB97M-V in C-PCM": -25.2}], "agreement": {"margin": 4.0, "all methods": {"on_each_member's_sign": {"agree": 2, "disagree": 0}, "on_each_pair's_order": {"agree": 0, "disagree": 0, "too_close_to_tell": 1}}, "PBE0-D3(BJ) against ωB97M-V": {"on_each_member's_sign": {"agree": 2, "disagree": 0}, "on_each_pair's_order": {"agree": 0, "disagree": 0, "too_close_to_tell": 1}, "mean_difference": 4.7, "mean_absolute_difference_as_percent_of_the_mean_size": 17.6, "mean_absolute_difference_in_changes_between_members_as_percent_of_their_mean_size": null}, "r²SCAN-D4 against ωB97M-V": {"on_each_member's_sign": {"agree": 2, "disagree": 0}, "on_each_pair's_order": {"agree": 0, "disagree": 0, "too_close_to_tell": 1}, "mean_difference": -3.05, "mean_absolute_difference_as_percent_of_the_mean_size": 11.4, "mean_absolute_difference_in_changes_between_members_as_percent_of_their_mean_size": null}, "LC-ωPBE-D3(BJ) against ωB97M-V": {"on_each_member's_sign": {"agree": 2, "disagree": 0}, "on_each_pair's_order": {"agree": 0, "disagree": 0, "too_close_to_tell": 1}, "mean_difference": 7.4, "mean_absolute_difference_as_percent_of_the_mean_size": 27.8, "mean_absolute_difference_in_changes_between_members_as_percent_of_their_mean_size": null}, "CCSD(T) against ωB97M-V": {"on_each_member's_sign": {"agree": 2, "disagree": 0}, "on_each_pair's_order": {"agree": 0, "disagree": 0, "too_close_to_tell": 1}, "mean_difference": -0.4, "mean_absolute_difference_as_percent_of_the_mean_size": 1.5, "mean_absolute_difference_in_changes_between_members_as_percent_of_their_mean_size": null}, "ωB97M-V in C-PCM against ωB97M-V": {"on_each_member's_sign": {"agree": 2, "disagree": 0}, "on_each_pair's_order": {"agree": 0, "disagree": 0, "too_close_to_tell": 1}, "mean_difference": 0.05, "mean_absolute_difference_as_percent_of_the_mean_size": 1.7, "mean_absolute_difference_in_changes_between_members_as_percent_of_their_mean_size": null}}}]}